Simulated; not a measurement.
{"formula": "K2TiF6", "space_group": "P-3m1", "property": "phonon spectrum", "method": {"name": "harmonic phonons by finite displacements in r²SCAN", "program": "The DFT code for the forces and phonopy 4.13 for the interpolation, with our own scripts for the force constants and sums", "known_error": "In our tests of r²SCAN on insulators without moments, the highest optical frequency at Γ, without any longitudinal shift, was typically 1.3% from the measured one (91 crystals) and the entropy at 298 K 1.2% (62), with nine in ten within about 6 and 4%, but one soft polar mode was 30% too low."}, "notes": ["The force constants are from frozen waves at 6 distinct wavevectors, on a superlattice that is at least 11 Å across.", "The LO–TO splitting is from Born charges and ε∞ found by perturbation theory with r²SCAN.", "The optical frequencies at Γ are without the shift of the longitudinal modes.", "The sums over the modes are given whether or not the crystal survives to each temperature, and leave out anharmonicity and thermal expansion.", "An instability between the calculated wavevectors could be missed, as could a weak one to a uniform strain.", "The Debye temperature is that of a Debye spectrum with the same mean frequency, and can lie far from the usual one, which rests on the sound waves.", "The dispersion's lines are in the reciprocal axes of the conventional cell, and run from Γ up to the wave that doubles the primitive cell. A point with * is interpolated, which is least sure for the lowest branches, and can make a real mode imaginary. At ζ = 0 the longitudinal modes have their shift for that direction.", "The remaining notes are on the crystal's structure and ground state.", "The gap of a halide in r²SCAN is typically 25 to 35% too narrow, by our tests."], "values": {"has_imaginary_modes": false, "highest_frequency_cm-1": 678, "optical_frequencies_at_gamma_cm-1": [60, 85, 85, 105, 106, 125, 125, 131, 131, 178, 178, 184, 253, 286, 286, 295, 295, 298, 467, 467, 556, 570, 570, 605], "highest_longitudinal_frequency_at_gamma_cm-1": 678, "frequencies_at_zone_boundary_cm-1": {"M": [50, 65, 76, 90, 90, 94, 112, 116, 116, 119, 134, 159, 167, 183, 201, 244, 273, 292, 295, 297, 309, 465, 495, 526, 578, 602, 672], "A": [69, 69, 76, 76, 90, 103, 114, 114, 120, 130, 130, 134, 142, 142, 173, 282, 291, 294, 294, 298, 298, 473, 473, 553, 553, 605, 655], "L": [74, 81, 82, 88, 93, 109, 116, 116, 121, 128, 129, 137, 138, 150, 190, 258, 282, 282, 299, 302, 320, 475, 507, 554, 577, 600, 605]}, "dispersion_cm-1": {"(ζ, 0, 0)": {"ζ = 0": [0, 0, 0, 60, 85, 85, 105, 106, 125, 131, 131, 178, 178, 184, 186, 253, 286, 286, 295, 297, 307, 467, 467, 556, 570, 605, 678], "ζ = 1/4*": [33, 42, 71, 76, 88, 94, 102, 105, 117, 122, 134, 174, 176, 181, 192, 249, 280, 290, 295, 296, 308, 466, 477, 544, 574, 604, 675], "ζ = 1/2": [50, 65, 76, 90, 90, 94, 112, 116, 116, 119, 134, 159, 167, 183, 201, 244, 273, 292, 295, 297, 309, 465, 495, 526, 578, 602, 672]}, "(ζ, ζ, 0)": {"ζ = 0": [0, 0, 0, 60, 85, 85, 105, 106, 125, 131, 131, 178, 178, 184, 186, 253, 286, 286, 295, 297, 307, 467, 467, 556, 570, 605, 678], "ζ = 1/3*": [50, 81, 83, 83, 101, 101, 103, 107, 107, 128, 128, 159, 176, 176, 206, 242, 278, 278, 292, 307, 307, 476, 476, 522, 602, 631, 631], "ζ = 1/2": [50, 65, 76, 90, 90, 94, 112, 116, 116, 119, 134, 159, 167, 183, 201, 244, 273, 292, 295, 297, 309, 465, 495, 526, 578, 602, 672]}, "(0, 0, ζ)": {"ζ = 0": [0, 0, 0, 60, 85, 85, 106, 125, 125, 131, 131, 153, 178, 178, 184, 278, 286, 286, 295, 295, 297, 467, 467, 570, 570, 605, 662], "ζ = 1/4": [37, 37, 71, 75, 83, 83, 106, 120, 120, 131, 131, 150, 162, 162, 179, 279, 290, 290, 295, 297, 297, 470, 470, 562, 562, 605, 658], "ζ = 1/2": [69, 69, 76, 76, 90, 103, 114, 114, 120, 130, 130, 134, 142, 142, 173, 282, 291, 294, 294, 298, 298, 473, 473, 553, 553, 605, 655]}}, "density_of_states": {"bin_width_cm-1": 40, "percent_of_modes": [1, 8, 24, 15, 8, 0, 5, 17, 0, 0, 0, 5, 3, 2, 5, 5, 2]}, "mean_frequency_cm-1": 252, "mean_frequency_by_element_cm-1": {"K": 116, "Ti": 364, "F": 279}, "debye_temperature_of_the_mean_frequency_K": 483, "widest_gap_cm-1": 145, "branch_groups": [{"branches": 15, "range_cm-1": [0, 206], "kinetic_energy_percent": {"F": 54, "K": 40}}, {"branches": 6, "range_cm-1": [242, 320], "kinetic_energy_percent": {"F": 88, "Ti": 12}}, {"branches": 2, "range_cm-1": [465, 507], "kinetic_energy_percent": {"F": 99}}, {"branches": 4, "range_cm-1": [522, 678], "kinetic_energy_percent": {"F": 66, "Ti": 34}}], "zero_point_energy_meV_per_atom": 46.8, "vibrational_free_energy_meV_per_atom": {"50 K": 46, "100 K": 43, "200 K": 27, "298 K": 2, "600 K": -115, "1000 K": -327}, "vibrational_entropy_J_per_K_mol_atoms": {"50 K": 3.1, "100 K": 9.7, "200 K": 20.6, "298 K": 28.6, "600 K": 44.5, "1000 K": 56.9}, "isochoric_heat_capacity_J_per_K_mol_atoms": {"50 K": 6.4, "100 K": 12.6, "200 K": 18.7, "298 K": 21.3, "600 K": 23.9, "1000 K": 24.5}, "isochoric_specific_heat_at_298_K_J_per_g_K": 0.8, "mean_on_site_force_constant_N_per_m": {"K": 34, "Ti": 512, "F": 122}, "rms_displacement_along_one_axis_at_298_K_Å": {"K": 0.139, "Ti": 0.105, "F": 0.148}, "rms_displacement_along_one_axis_at_0_K_Å": {"K": 0.064, "Ti": 0.045, "F": 0.072}, "rms_displacement_by_axis_at_298_K_Å": {"K": {"c": 0.151, "perpendicular to c": 0.133}, "Ti": {"c": 0.115, "perpendicular to c": 0.099}, "F": {"c": 0.154, "perpendicular to c": 0.145}}}, "measured": ["The measured highest Raman-active phonon that isn't an LO mode is 614 cm⁻¹, at room temperature, by Raman spectroscopy (Parker et al., Inorganic Chemistry, 2022).", "A measured frequency includes anharmonicity, which a harmonic one leaves out, and a mode that the measurement doesn't see can lie higher.", "Measured: highest zone-centre phonon 614 cm⁻¹ (trigonal, powder, Raman and INS)."], "structure": {"cell": {"a": 5.7, "c": 4.603}, "sites": [["K", "2d", "1/3", "2/3", 0.2998], ["Ti", "1a", 0, 0, 0], ["F", "6i", 0.1576, 0.8424, 0.7735]], "relaxed_in": "r²SCAN", "starting_structure": "a measured one from the Crystallography Open Database"}, "ground_state": {"method": "r²SCAN", "program": "dft", "energy_above_hull_meV_per_atom": 0, "magnetic_order": "none"}, "notes_on_the_results": {"notes": ["The zone's boundary is listed only where a wave doubles the cell. The softest mode there has 69% of its kinetic energy on F and 26% on Ti, and moves the atoms mostly along c."]}, "run_times": {"this_property": ["r²SCAN single point, 31 runs: from 8 s (9 atoms, 128 k-points) to 34 s (18 atoms, 64 k-points) on 4 vCPUs (AMD EPYC), summing to 13 min.", "r²SCAN single point, 12 runs (36 atoms, 32 k-points): 15 to 27 s each on 16 vCPUs (AMD EPYC), summing to 4.2 min.", "r²SCAN DFPT permittivity and Born charges with their ground state (9 atoms, 80 k-points, further k-points of its own for the field's response): 16 s on 4 vCPUs (AMD EPYC).", "phonopy, phonon spectrum and thermal properties from given force constants (9 atoms): 4 s on 4 vCPUs (AMD EPYC).", "phonopy, phonon density of states from given force constants (9 atoms): 3 s on 4 vCPUs (AMD EPYC).", "phonopy, phonon dispersion from given force constants (9 atoms): 2 s on 4 vCPUs (AMD EPYC).", "Together these used 2.0 vCPU-hours."]}}